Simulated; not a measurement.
{"formula": "CsAl(NH2)4", "space_group": "P4/n", "property": "surface energy and band edges", "of": {"face": "(1 0 0)", "termination": "H, with NH at 0.79 Å beneath it as cut"}, "method": {"name": "r²SCAN+rVV10 on a slab, with HSE06 for the band edges that are marked so", "program": "dft", "known_error": "In our tests on ten faces, ionisation energies were on average 0.4 eV off in HSE06 and 0.8 in r²SCAN, and up to 1.1 and 1.7 too low (MgO), and seven faces' affinities 0.3 and 0.4 eV off on average, and up to 0.9 and 1.2; the surface energy is untested."}, "notes": ["The band edges are the crystal's own, and leave out the face's states in the gap.", "The cut isn't flat, but goes round some atoms.", "The slab is bare and stoichiometric. A learned potential (PET-OMat) chose its cut and starting positions, from which r²SCAN+rVV10 relaxed it, with its middle held. A reconstruction may have been missed.", "The remaining notes are on the crystal's structure and ground state.", "The gap in r²SCAN+rVV10 is typically 20 to 30% too narrow, by our tests."], "caution": "Some of these results are doubtful; see the notes after them.", "structure": {"origin_choice": 2, "cell": {"a": 7.392, "c": 5.208}, "sites": [["Cs", "2c", 0.25, 0.25, 0.2486], ["Al", "2a", 0.25, 0.75, 0], ["N", "8g", 0.0763, 0.6696, 0.2284], ["H", "8g", 0.0341, 0.4101, 0.7958], ["H", "8g", 0.0702, 0.7279, 0.4043]], "relaxed_in": "r²SCAN+rVV10", "starting_structure": "a calculated one from the Materials Project", "slab": {"atoms": 84, "thickness_A": 22.2, "surface_cell": {"a": 5.21, "b": 7.39, "gamma": 90.0}}}, "values": {"surface_energy_J_per_m2": 0.2, "ionisation_energy_eV": 4.34, "electron_affinity_eV": 0.35, "ionisation_energy_hse06_eV": 4.96, "electron_affinity_hse06_eV": 0.02, "gap_at_face_eV": 3.57, "empty_surface_states_below_conduction_bottom_eV": 0.42, "tensile_surface_stress_averaged_over_directions_N_per_m": 0.2, "outer_atoms_move_out_from_slab_middle_A": {"H": 0.07}}, "ground_state": {"method": "r²SCAN+rVV10", "program": "dft", "energy_above_hull_meV_per_atom": 0, "magnetic_order": "none"}, "notes_on_the_results": {"notes": ["The lowest of the face's empty states lies only 0.77 eV under the vacuum level, and so may reach well outside the face.", "The cut breaks 5.2 Cs–N (3.36 Å) bonds per nm², besides 10.4 Cs–N (3.51 to 3.69 Å) contacts, for the two new faces together."]}, "run_times": {"this_property": ["The learned potential PET-OMat, first guess at the structure, which DFT may not use (28 atoms): 9 s on 4 vCPUs (Intel Xeon).", "The learned potential PET-OMat, screening and relaxations of candidate slabs, 4 runs: from 3.9 min (at most 128 atoms, 1 face) to 11 min (at most 128 atoms, 10 faces) on 16 vCPUs, summing to 28 min.", "r²SCAN+rVV10 relaxation in a fixed cell, 6 runs (cell with vacuum): from 15 s (56 atoms, 9 k-points, 5 steps) to 40 s (140 atoms, 6 k-points, 5 steps) on 16 vCPUs (AMD EPYC), summing to 2.4 min.", "r²SCAN+rVV10 single point, 8 runs (cell with vacuum): from 8 s (56 atoms, 6 k-points) to 32 s (140 atoms, 9 k-points) on 16 vCPUs (AMD EPYC), summing to 2.0 min.", "r²SCAN+rVV10 single point, 4 runs: from 5 s (28 atoms, 45 k-points) to 15 s (56 atoms, 4 k-points, cell with vacuum) on 4 vCPUs (AMD EPYC), summing to 43 s.", "r²SCAN+rVV10 single point with band energies, 3 runs (cell with vacuum): from 18 s (84 atoms, 9 k-points, bands at 11 k-points) to 81 s (140 atoms, 9 k-points, bands at 17 k-points) on 16 vCPUs (AMD EPYC), summing to 2.3 min.", "r²SCAN+rVV10 single point with band energies, 2 runs (28 atoms, bands at 1 k-point): 6 s (16 k-points) and 6 s (36 k-points) on 4 vCPUs (AMD EPYC).", "HSE06 single point with band energies (28 atoms, 16 k-points, bands at 2 k-points): 16 s on 16 vCPUs (AMD EPYC).", "HSE06 single point, 3 runs (cell with vacuum): from 26 s (56 atoms, 4 k-points) to 60 s (84 atoms, 4 k-points) on 16 vCPUs (AMD EPYC), summing to 1.9 min.", "Together these used 10 vCPU-hours.", "These runs were for 3 cuts of its faces together."]}}